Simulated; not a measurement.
{"formula": "CaCd2Sb2", "space_group": "P-3m1", "property": "effective masses", "method": {"name": "r²SCAN+rVV10 without spin–orbit coupling or phonons, as the bare bands' conductivity masses, averaged over each edge's carriers at 300 K", "program": "The DFT code and BoltzTraP2 26.3.1", "known_error": "In our tests against HSE06 with spin–orbit coupling, r²SCAN's mean masses were 8% off for the electrons of 12 semiconductors and 13% off for the holes of nine, which were mostly too light."}, "notes": ["A carrier's mass is the harmonic mean over directions.", "The distance to the next band is the least at one k-point, among the states within 0.1 eV of the edge.", "Spin–orbit coupling on its heavy atoms can change the masses markedly.", "Spin–orbit coupling splits a degenerate valence top, and can make the holes' density-of-states mass lighter.", "Coordinates of k are in the reciprocal axes of the conventional cell.", "The remaining notes are on the crystal's structure and ground state.", "Without spin–orbit coupling, a narrow gap in r²SCAN+rVV10 of a compound of Sb, Te, Hg or Tl can be too wide as well as too narrow.", "With spin–orbit coupling a gap in r²SCAN+rVV10 is usually too narrow, so it needn't be nearer the real one than the gap without."], "values": {"electron_mass_mₑ": 0.16, "electron_masses_by_direction_mₑ": {"in the ab plane": 0.11, "along c": 1.1}, "electron_density_of_states_mass_mₑ": 0.37, "effective_density_of_conduction_states_at_300_K_per_cm3": 5.6e+18, "conduction_bottom_at": "near k = (0, 0, 0.2)", "distance_to_the_next_conduction_band_eV": 0.6, "hole_mass_mₑ": 0.29, "hole_masses_by_direction_mₑ": {"in the ab plane": 0.25, "along c": 0.47}, "hole_density_of_states_mass_mₑ": 0.56, "effective_density_of_valence_states_at_300_K_per_cm3": 1.1e+19, "valence_top_at": "Γ", "distance_to_the_next_valence_band_eV": 0.0}, "structure": {"cell": {"a": 4.656, "c": 7.568}, "sites": [["Ca", "1a", 0, 0, 0], ["Cd", "2d", "1/3", "2/3", 0.3706], ["Sb", "2d", "1/3", "2/3", 0.7633]], "relaxed_in": "r²SCAN+rVV10", "starting_structure": "a measured one from the Crystallography Open Database"}, "ground_state": {"method": "r²SCAN+rVV10", "program": "dft", "energy_above_hull_meV_per_atom": 0, "magnetic_order": "none"}, "notes_on_the_results": {"notes": ["Two bands meet at the valence top."]}, "run_times": {"this_property": ["r²SCAN+rVV10 single point with band energies, 3 runs (5 atoms, 196 k-points): from 5 s (bands at 2 k-points) to 13 s (bands at 187 k-points) on 4 vCPUs (AMD EPYC), summing to 28 s.", "r²SCAN+rVV10 single point with band energies, 4 runs (5 atoms, 196 k-points): from 6 s (bands at 250 k-points) to 10 s (bands at 320 k-points) on 16 vCPUs (AMD EPYC), summing to 30 s.", "BoltzTraP2, band interpolation and Boltzmann transport (5 atoms, 4 bands, 709 irreducible k-points): 24 s on 4 vCPUs (Intel Xeon).", "Together these used 11 vCPU-minutes."]}}